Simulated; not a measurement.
{"formula": "SrMg2Sn", "space_group": "P4/nmm", "property": "Bader charges", "method": {"name": "r²SCAN, with Bader's analysis of the density", "program": "our DFT code", "known_error": "In our tests on over 100 crystals, our DFT code's and VASP's mean charges of an element differed by 0.01 e in the median, and by about 0.3 e at most, in perchlorates, where our DFT code's match a calculation with all the electrons."}, "notes": ["Sites are numbered by element in the order of the structure's list, and are given only where an element's atoms differ by 0.05 e or more.", "A Bader charge is not an oxidation state: in a salt it's usually smaller, and in an alloy it also counts how the atoms share the space.", "Our own script averages the atoms' charges, and gives any maximum of the density on a bond between two like atoms of a non-metal or metalloid to those atoms.", "Electrons between the atoms, as in an electride, count as an atom's unless the density has a maximum there.", "The values leave out spin–orbit coupling."], "values": {"mean_charges_e": {"Sr": 1.31, "Mg": 0.76, "Sn": -2.84}, "charges_of_unlike_sites_e": {"Mg1": 1.45, "Mg2": 0.07}, "mean_basin_volumes_Å3": {"Sr": 22.5, "Mg": 20.2, "Sn": 56.3}}, "structure": {"origin_choice": 2, "cell": {"a": 4.642, "c": 11.067}, "sites": [["Sr", "2c", 0.25, 0.25, 0.2549], ["Mg", "2a", 0.75, 0.25, 0], ["Mg", "2c", 0.25, 0.25, 0.5657], ["Sn", "2c", 0.25, 0.25, 0.8368]], "relaxed_in": "r²SCAN", "starting_structure": "a calculated one from the Alexandria database"}, "ground_state": {"method": "r²SCAN", "program": "our DFT code", "energy_above_hull_meV_per_atom": 117, "magnetic_order": "none"}, "run_times": {"this_property": ["Our DFT code, r²SCAN single point with Bader charges (8 atoms, 384 k-points): 23 s on 4 vCPUs (Intel Xeon)."]}}